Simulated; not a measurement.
{"formula": "Ti6Nb5Au", "space_group": "Immm", "property": "electric field gradients and quadrupole couplings", "method": {"name": "r²SCAN", "program": "dft", "known_error": "These runs use the DFT code's usual PAW data, as the ground state did."}, "notes": ["The gradients are for atoms at rest. Vzz is the tensor's principal value of largest size. A coupling is the size of eQVzz/h, for the isotope's tabulated quadrupole moment Q (Stone, IAEA, INDC(NDS)-0833, 2021). A site's number counts its element's sites in the structure's order.", "Spin–orbit coupling is left out, which can move the gradients at and beside Au. In our tests it moved some heavy elements' by next to nothing, and Bi's in Bi₂Se₃ by over half.", "The gradients are those of the magnetic state, whose order, uneven filling of the orbitals or slight distortion can give a site a gradient or an asymmetry that the structure's symmetry forbids. Where it makes a site's atoms differ, the largest is given. An NQR line leaves out the hyperfine field of that order, which would split it.", "The remaining notes are on the crystal's structure and ground state.", "r²SCAN can give a metal moments that are too large, or that the real one lacks, and can choose the wrong order."], "caution": "The crystal's structure or ground state is in some doubt; see the notes after the results.", "values": {"sites": {"Ti1": {"Vzz_1e21_V_per_m2": 0.48, "asymmetry": 0.6, "isotope": "49Ti", "quadrupole_coupling_size_MHz": 2.86, "highest_NQR_line_MHz": 0.59}, "Ti2": {"Vzz_1e21_V_per_m2": -0.41, "asymmetry": 0.53, "isotope": "49Ti", "quadrupole_coupling_size_MHz": 2.43, "highest_NQR_line_MHz": 0.506}, "Nb1": {"Vzz_1e21_V_per_m2": 8.83, "asymmetry": 0.31, "isotope": "93Nb", "quadrupole_coupling_size_MHz": 68.3, "highest_NQR_line_MHz": 11.3}, "Nb2": {"Vzz_1e21_V_per_m2": 1.1, "asymmetry": 0.74, "isotope": "93Nb", "quadrupole_coupling_size_MHz": 8.51, "highest_NQR_line_MHz": 1.35}, "Nb3": {"Vzz_1e21_V_per_m2": -4.95, "asymmetry": 0.03, "isotope": "93Nb", "quadrupole_coupling_size_MHz": 38.3, "highest_NQR_line_MHz": 6.39}, "Au": {"Vzz_1e21_V_per_m2": -1.07, "asymmetry": 0.69, "Vzz_axis": "along b", "isotope": "197Au", "quadrupole_coupling_size_MHz": 14.2, "highest_NQR_line_MHz": 7.63}}}, "structure": {"cell": {"a": 4.599, "b": 6.538, "c": 13.758}, "sites": [["Ti", "4g", 0, 0.2467, 0], ["Ti", "8l", 0, 0.2514, 0.3325], ["Nb", "2b", 0, 0.5, 0.5], ["Nb", "4i", 0, 0, 0.1649], ["Nb", "4j", 0.5, 0, 0.3297], ["Au", "2c", 0.5, 0.5, 0]], "relaxed_in": "r²SCAN", "starting_structure": "a calculated one from the Alexandria database"}, "ground_state": {"method": "r²SCAN", "program": "dft", "energy_above_hull_meV_per_atom": 88, "magnetic_order": "antiferromagnetic", "kind_of_order_is_decided_in_this_method": false}, "notes_on_the_results": {"notes": ["By Löwdin's projections in the DFT code, Au's d orbitals hold 9.48 electrons, and dxy + dx²−y² − (dxz + dyz)/2 − dz² is +0.01, with z along the axis of Vzz. These counts move charge from anions to cations, so they compare only between sites with like neighbours, and to about 0.03 electron. A positive imbalance makes Vzz more positive, but uneven p orbitals, which aren't counted, often outweigh it.", "The gradient at Au is less sure than the known error says. Those of linear gold(I) were 11 to 38% too small, and those of square-planar gold(III) up to 1.9 mm/s off, most of all where the measured one is near zero.", "At Ti1, Ti2, Nb1, Nb2 and Nb3, a coarser mesh of k-points may change the gradient by up to a quarter, or by 0.04 × 10²¹ V/m² where it is small.", "The remaining notes are on the crystal's structure and ground state.", "The magnetic order is undecided, since the lowest states are too close to rank with confidence."]}, "run_times": {"this_property": ["r²SCAN single point with electric field gradients (12 atoms, 960 k-points, spin-polarised): 2.3 min on 16 vCPUs (Intel Xeon).", "r²SCAN single point with electric field gradients on a coarser k-mesh as a check (12 atoms, 480 k-points, spin-polarised): 6.5 min on 4 vCPUs (Intel Xeon).", "r²SCAN single point (12 atoms, 480 k-points, spin-polarised): 3.3 min on 16 vCPUs (Intel Xeon).", "Together these used 1.9 vCPU-hours."]}}